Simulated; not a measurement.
{"formula": "PdCu14Si", "space_group": "Amm2", "property": "electric field gradients and quadrupole couplings", "method": {"name": "r²SCAN", "program": "dft", "known_error": "In our tests on 74 crystals, 83 quadrupole couplings of various elements lay typically 10% from the measured ones, and within 25% four times in five, though small ones can be far off."}, "caution": "Some of these results are doubtful; see the notes after them.", "values": {"sites": null}, "structure": {"cell": {"a": 8.357, "b": 5.045, "c": 8.901}, "sites": [["Pd", "2a", 0, 0, 0], ["Cu", "2b", 0.5, 0, 0.1771], ["Cu", "2b", 0.5, 0, 0.6742], ["Cu", "4c", 0.2469, 0, 0.3408], ["Cu", "4c", 0.2591, 0, 0.8379], ["Cu", "4d", 0, 0.2494, 0.7509], ["Cu", "4e", 0.5, 0.2474, 0.4256], ["Cu", "8f", 0.2543, 0.2477, 0.5907], ["Si", "2a", 0, 0, 0.503]], "relaxed_in": "r²SCAN", "starting_structure": "a calculated one from the Alexandria database"}, "ground_state": {"method": "r²SCAN", "program": "dft", "energy_above_hull_meV_per_atom": 29, "magnetic_order": "none"}, "notes_on_the_results": {"notes": ["The gradients are for atoms at rest. Vzz is the tensor's principal value of largest size, in 10²¹ V/m², and η its asymmetry. C_Q is the size of eQVzz/h, for ⁶³Cu, which has spin 3/2 and Q = −220 mb (Stone, IAEA, INDC(NDS)-0833, 2021). A site's number counts its element's sites in the structure's order. None is given as a value, since a gradient at Cu didn't settle.", "At Cu1, Vzz = +0.32 along c and η = 0.36, so ⁶³Cu has C_Q = 1.69 MHz and its NQR line at 0.866 MHz. A coarser mesh of k-points changes it by 24%.", "At Cu2, Vzz = −0.40 along a and η = 0.51, so ⁶³Cu has C_Q = 2.10 MHz and its NQR line at 1.10 MHz. A coarser mesh of k-points changes it by 20%.", "At Cu3, Vzz = −1.36 at 89° to its shortest bond (to Si) and η = 0.95, so ⁶³Cu has C_Q = 7.26 MHz and its NQR line at 4.14 MHz.", "At Cu4, Vzz = −0.88 along its bonds to Cu and Pd and η = 0.54, so ⁶³Cu has C_Q = 4.68 MHz and its NQR line at 2.45 MHz. A coarser mesh of k-points changes it by 10%.", "At Cu5, Vzz = −3.06 at 42° to its shortest bond (to Cu) and η = 0.66, so ⁶³Cu has C_Q = 16.3 MHz and its NQR line at 8.70 MHz. A coarser mesh of k-points changes it by 6%.", "The gradient at Cu6 didn't settle, since its Vzz of about −0.26 changes by 0.09 on a coarser mesh of k-points.", "At Cu7, Vzz = −1.64 at 42° to its shortest bond (to Cu) and η = 0.81, so ⁶³Cu has C_Q = 8.71 MHz and its NQR line at 4.81 MHz.", "By Löwdin's projections, Cu3's d orbitals hold 9.78 electrons, and dxy + dx²−y² − (dxz + dyz)/2 − dz² is −0.02, with z along the axis of Vzz; Cu5's d orbitals hold 9.77 electrons, and dxy + dx²−y² − (dxz + dyz)/2 − dz² is −0.02, with z along the axis of Vzz; Cu7's d orbitals hold 9.79 electrons, and dxy + dx²−y² − (dxz + dyz)/2 − dz² is −0.01, with z along the axis of Vzz. These counts move charge from anions to cations, so they compare only between sites with like neighbours, and to about 0.03 electron. A positive imbalance makes Vzz more positive, but uneven p orbitals, which aren't counted, often outweigh it.", "Vzz at other sites: Pd +3.88, Si −1.10.", "At another element's site that isn't called unsure, a coarser mesh of k-points may change the gradient by up to a quarter, or by 0.04 × 10²¹ V/m² where it is small."]}, "run_times": {"this_property": ["r²SCAN single point with electric field gradients, 2 runs (16 atoms): 46 s (500 k-points) and 1.7 min (1,024 k-points) on 16 vCPUs (Intel Xeon).", "r²SCAN single point (16 atoms, 1,200 k-points): 2.4 min on 16 vCPUs (Intel Xeon).", "Together these used 79 vCPU-minutes."]}}